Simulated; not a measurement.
{"formula": "NdNiB5O10", "space_group": "P2_1/c", "property": "Bader charges", "method": {"name": "r²SCAN+U (U = 2.4 eV on Ni), with Bader's analysis of the density", "program": "our DFT code", "known_error": "In our tests on ten compounds of lanthanides with 4f in the core, our DFT code's charge on the lanthanide was 0.03 to 0.08 e higher than VASP's, and no other element's differed by more."}, "notes": ["Sites are numbered by element in the order of the structure's list, and are given only where an element's atoms differ by 0.05 e or more.", "A Bader charge is not an oxidation state: in a salt it's usually smaller, and in an alloy it also counts how the atoms share the space.", "Our own script averages the atoms' charges, and gives any maximum of the density on a bond between two like atoms of a non-metal or metalloid to those atoms.", "The remaining notes are on the crystal's structure and ground state.", "Nd is calculated as trivalent, with its 4f electrons held in the core, so their moment and levels are left out. Its PAW file is pslibrary's, regenerated with an added f projector that was set by agreement with VASP.", "In our tests on oxides of divalent Mn or Ni, the gap in r²SCAN with a U was mostly too narrow, by up to 1.8 eV.", "r²SCAN+U can choose the wrong magnetic order, or give one to a crystal that really has none."], "caution": "The crystal's structure or ground state is in some doubt; see the notes after the results.", "structure": {"cell": {"a": 8.628, "b": 7.585, "c": 12.453, "beta": 130.37}, "sites": [["Nd", "4e", 0.0552, 0.181, 0.2352], ["Ni", "4e", 0.4748, 0.5882, 0.8723], ["B", "4e", 0.0907, 0.6752, 0.6078], ["B", "4e", 0.157, 0.5982, 1.0001], ["B", "4e", 0.2753, 0.0344, 0.0548], ["B", "4e", 0.348, 0.5785, 0.2603], ["B", "4e", 0.4819, 0.1871, 0.913], ["O", "4e", 0.0291, 0.7241, 0.987], ["O", "4e", 0.0912, 0.1074, 0.9183], ["O", "4e", 0.1195, 0.5493, 0.8822], ["O", "4e", 0.2014, 0.7108, 0.2335], ["O", "4e", 0.2333, 0.5264, 0.6481], ["O", "4e", 0.3183, 0.5364, 0.1306], ["O", "4e", 0.3202, 0.0879, 0.8055], ["O", "4e", 0.3252, 0.624, 0.5098], ["O", "4e", 0.4286, 0.1515, 0.4308], ["O", "4e", 0.4494, 0.1534, 0.1339]], "relaxed_in": "r²SCAN+U (U = 2.4 eV on Ni)", "starting_structure": "a measured one from the Crystallography Open Database"}, "values": {"mean_charges_e": {"Nd": 2.32, "Ni": 1.4, "B": 2.43, "O": -1.59}, "charges_of_unlike_sites_e": {"O1": -1.63, "O2": -1.6, "O3": -1.55, "O4": -1.59, "O5": -1.58, "O6": -1.59, "O7": -1.62, "O8": -1.62, "O9": -1.51, "O10": -1.59}, "mean_basin_volumes_Å3": {"Nd": 15.4, "Ni": 9.7, "B": 1.3, "O": 12.4}}, "ground_state": {"method": "r²SCAN+U", "program": "our DFT code", "energy_above_hull_meV_per_atom": 0, "magnetic_order_without_4f_moments": "ferromagnetic", "kind_of_order_is_decided_in_this_method": false}, "notes_on_the_results": {"notes": ["The remaining notes are on the crystal's structure and ground state.", "The magnetic order is undecided, since the lowest states are too close to rank with confidence."]}, "run_times": {"this_property": ["Our DFT code, r²SCAN+U single point with Bader charges (68 atoms, 75 k-points, spin-polarised): 3.3 min on 16 vCPUs (AMD EPYC)."]}}